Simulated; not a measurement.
{"material": "amorphous SiO₂/largely crystalline HfO₂ with an oxide layer of 50% Lu and 50% V", "family": "dipole layers between amorphous silica and largely crystalline hafnia", "design": {"dopant": "V", "codopant": "Lu", "share": 50}, "added_cations_1e14_per_cm2": {"Lu": 3.63, "V": 3.63}, "method": "Learned potentials made this structure. NEP89 quenched the two films, and PET-MAD relaxed them, and then, with every mass set to 25 u, melted the middle of the stack at 5000 K, held it at 3200 K for 4.5 ps, cooled it to 1400 K in 9 ps and then to 100 K, and relaxed it. r²SCAN at 500 eV (PAW, Γ point, dipole correction) then relaxed it for up to 12 steps, towards 0.12 eV/Å. Atoms tagged 0 stayed where the potentials put them, and those tagged 2 moved as one body. The undoped stacks' and crystalline oxides' values were calculated beforehand in the DFT code, with the same PAW files. A threshold shift is the vacuum step of a blank, which is the same stack with a layer of HfO₂, less this stack's.", "check_against_measurements": "This method missed its check: for six elements, differences between mean shifts were 0.32 V off, where 0.25 was allowed and predicting no change gives 0.44. That supports a large change's direction, and not its size. The other quantities are unchecked. No measured shift was compared for Lu. No measured shift was compared for V.", "limits": "There is no silicon channel, gate metal or fixed charge, and the layer was put at the interface by hand. The potentials have no explicit long-range electrostatics. PET-MAD's energies favour large dipoles more than r²SCAN's do, so it probably exaggerates differences between layers. The slab's free faces can set its gap. The melt's height is fixed by an assumed volume for each oxide, which the added thickness mostly repeats.", "note": "This is one small glass. Its step scatters from glass to glass by 0.6 to 1.2 V, depending on the layer, so only the mean of many is a prediction. A state's shares are as the DFT code divides it among the atoms, and another division would give other shares.", "zero_of_the_shifts": "The blank only adds HfO₂ to HfO₂, which should shift nothing, yet its vacuum step lies 0.26 ± 0.05 V from that of the stack with no layer, for an unknown cause. So the zero of these shifts is unsure by about that much, and those from the blank were mostly more negative than the measured ones. This layer's mean shift is negative from the blank and positive from the stack with no layer, so the calculation doesn't show which way it moves a threshold.", "threshold_shift_of_all_cells_V": {"mean": -0.132, "standard_error": 0.076, "cells": 128, "mean_from_the_stack_with_no_layer": 0.132}, "r2SCAN": {"vacuum_step_hafnia_less_silica_eV": -2.574, "slab_gap_eV": 2.024, "highest_filled_state_shares": {"O": 0.93, "Si": 0.03, "Hf": 0.01, "Lu": 0.03, "V": 0.0}, "lowest_empty_state_shares": {"O": 0.26, "Si": 0.0, "Hf": 0.03, "Lu": 0.01, "V": 0.7}, "threshold_shift_V": 1.689, "largest_force_left_eV_per_angstrom": 0.112, "dopants": {"Lu": {"effective_coordination_number": 4.72, "oxygen_bond_angstrom": 2.184, "share_of_its_oxygens_on_Si": 0.38, "share_of_its_oxygens_on_Hf": 0.38}, "V": {"effective_coordination_number": 3.77, "oxygen_bond_angstrom": 1.705, "share_of_its_oxygens_on_Si": 0.0, "share_of_its_oxygens_on_Hf": 0.57}}, "Si_O_Si_bridges": 45, "oxygens_on_one_Si": 6, "O_O_bonds": 0}, "structure_from_the_learned_potentials": {"cell_angstrom": [10.5, 10.5, 30.0], "elements": "O Si O O O O Si O O O Si O O Si O O Si Si Si O O Si O O O Si Si O Si O O O Si O O Si Si O O Si O Si O Si O O O O Si Si O O Si O O Si O O Si O O O O O O O Si O O O Si O O O Hf O O O O O Hf O O Hf O O Hf O O O Hf O O O Hf O O O Hf O Hf O O O O O O O O O O O Hf O O Hf Hf Hf O O Hf O O Hf Hf Hf Hf Hf Hf Hf O O O Hf Hf Hf O O O O O O Hf O Lu Lu V O O Lu O O O O O O O O O O O V V Lu V O O O", "tags": "010010001011001101110100101100110100100110001000000100100001011101101111112212221112112212212112212111222112122222112122222121222111111121111212111111111111111111111111", "positions_angstrom": [[7.891, 5.193, 6.61], [9.36, 1.691, 10.616], [6.822, 0.282, 8.34], [1.609, 0.13, 8.291], [1.672, 1.424, 10.64], [0.536, 1.276, 6.169], [8.693, 3.921, 7.274], [8.406, 7.182, 8.312], [1.455, 8.957, 15.178], [0.491, 7.145, 8.204], [9.078, 4.573, 10.39], [7.831, 1.818, 10.128], [2.058, 3.404, 5.66], [9.74, 7.282, 9.25], [9.848, 6.005, 10.319], [6.675, 8.595, 10.255], [4.563, 2.6, 8.549], [0.095, 8.817, 14.237], [3.646, 3.925, 11.036], [7.648, 4.75, 11.128], [5.439, 8.671, 8.044], [9.479, 9.251, 11.76], [3.94, 5.146, 5.522], [1.858, 6.798, 5.931], [3.115, 5.238, 10.225], [4.308, 0.776, 6.22], [6.152, 5.294, 11.072], [0.316, 8.758, 12.629], [6.03, 9.64, 9.194], [7.02, 7.79, 6.137], [5.157, 9.146, 12.366], [3.674, 0.828, 12.259], [7.302, 1.797, 8.606], [9.656, 8.582, 10.247], [4.41, 7.724, 5.776], [0.564, 7.515, 6.608], [5.516, 8.014, 11.273], [9.622, 7.086, 5.98], [4.414, 2.258, 5.472], [2.312, 1.683, 12.133], [9.512, 0.411, 11.592], [1.221, 1.483, 9.093], [6.127, 2.892, 8.647], [3.434, 6.524, 6.258], [5.093, 4.242, 11.711], [3.928, 3.719, 7.594], [5.436, 10.142, 5.863], [4.317, 1.161, 7.812], [8.194, 6.815, 6.731], [3.628, 3.622, 6.006], [8.135, 2.38, 7.322], [9.846, 7.607, 15.05], [0.884, 2.815, 6.59], [3.536, 6.479, 7.868], [10.108, 1.422, 9.212], [1.424, 10.497, 6.669], [8.848, 4.271, 8.835], [2.868, 0.084, 5.932], [5.616, 8.594, 6.427], [9.752, 3.239, 11.106], [0.703, 9.109, 6.35], [6.061, 6.659, 11.96], [2.643, 3.309, 12.13], [5.124, 0.071, 10.202], [10.112, 3.799, 6.501], [3.869, 2.712, 9.975], [4.078, 6.287, 9.398], [1.507, 2.741, 8.106], [5.595, 5.634, 9.551], [8.236, 8.847, 12.716], [5.101, 0.222, 11.847], [4.204, 7.639, 10.32], [6.652, 8.728, 20.343], [6.491, 6.166, 20.809], [10.055, 0.695, 22.999], [8.307, 10.079, 22.712], [3.083, 0.901, 20.81], [6.555, 9.757, 24.524], [8.306, 7.355, 22.52], [8.302, 2.105, 22.513], [0.808, 7.748, 16.79], [9.968, 3.408, 20.628], [7.857, 3.76, 19.373], [4.804, 8.609, 24.101], [3.764, 4.689, 14.831], [3.165, 8.77, 20.328], [1.304, 8.611, 24.105], [1.303, 4.832, 22.715], [4.894, 6.604, 18.724], [4.804, 10.08, 22.709], [8.304, 3.356, 24.099], [6.075, 4.952, 16.883], [8.305, 4.83, 22.712], [9.635, 4.079, 17.34], [8.304, 7.609, 20.444], [3.055, 2.064, 24.468], [3.059, 7.315, 24.477], [9.745, 8.88, 17.35], [6.554, 5.944, 23.003], [4.731, 9.204, 18.15], [10.092, 10.299, 18.696], [4.596, 1.234, 18.705], [4.802, 4.832, 22.713], [6.551, 7.316, 24.472], [6.553, 2.064, 24.466], [2.946, 6.26, 20.752], [10.081, 6.238, 20.864], [4.8, 7.356, 22.517], [3.062, 0.321, 16.722], [4.802, 2.106, 22.512], [10.051, 2.063, 24.471], [1.304, 10.081, 22.712], [3.054, 0.695, 22.997], [1.301, 7.358, 22.522], [6.45, 4.174, 14.292], [8.364, 2.027, 20.362], [8.306, 8.608, 24.103], [3.084, 4.824, 19.352], [3.053, 9.757, 24.525], [1.301, 2.108, 22.515], [4.803, 3.356, 24.098], [10.056, 9.755, 24.528], [10.052, 7.313, 24.481], [1.292, 7.67, 20.221], [10.054, 5.946, 23.006], [1.227, 2.344, 20.447], [1.302, 3.358, 24.101], [6.556, 0.693, 22.997], [3.053, 5.946, 23.005], [2.996, 10.365, 18.898], [10.283, 1.306, 16.856], [3.013, 3.41, 20.758], [6.514, 1.353, 20.895], [6.584, 5.174, 18.877], [4.948, 7.777, 20.461], [4.72, 2.203, 20.42], [6.553, 4.504, 24.526], [1.513, 8.946, 18.459], [10.095, 0.906, 20.866], [8.319, 6.349, 18.859], [5.01, 3.995, 19.442], [10.053, 4.504, 24.528], [9.928, 4.885, 19.246], [3.052, 4.504, 24.528], [5.155, 0.52, 16.766], [7.898, 8.945, 14.788], [10.027, 2.864, 16.23], [8.419, 0.797, 18.826], [1.301, 1.011, 18.92], [7.001, 1.906, 14.248], [9.969, 8.76, 20.17], [0.926, 6.461, 18.619], [6.77, 0.15, 15.392], [1.316, 5.843, 15.849], [9.744, 10.15, 14.644], [8.894, 2.734, 15.022], [6.245, 1.102, 12.536], [1.46, 1.306, 13.415], [3.161, 7.501, 16.699], [5.885, 7.908, 16.063], [1.283, 3.94, 19.093], [4.707, 7.724, 17.227], [2.331, 4.545, 15.845], [1.385, 0.645, 15.365], [5.381, 4.162, 15.508], [3.138, 4.457, 17.307], [5.351, 2.456, 15.766], [1.258, 3.119, 15.621]]}, "structure_after_r2SCAN": {"cell_angstrom": [10.5, 10.5, 30.0], "elements": "O Si O O O O Si O O O Si O O Si O O Si Si Si O O Si O O O Si Si O Si O O O Si O O Si Si O O Si O Si O Si O O O O Si Si O O Si O O Si O O Si O O O O O O O Si O O O Si O O O Hf O O O O O Hf O O Hf O O Hf O O O Hf O O O Hf O O O Hf O Hf O O O O O O O O O O O Hf O O Hf Hf Hf O O Hf O O Hf Hf Hf Hf Hf Hf Hf O O O Hf Hf Hf O O O O O O Hf O Lu Lu V O O Lu O O O O O O O O O O O V V Lu V O O O", "tags": "010010001011001101110100101100110100100110001000000100100001011101101111112212221112112212212112212111222112122222112122222121222111111121111212111111111111111111111111", "positions_angstrom": [[7.891, 5.193, 6.61], [9.356, 1.74, 10.594], [6.822, 0.282, 8.34], [1.609, 0.13, 8.291], [1.704, 1.428, 10.613], [0.536, 1.276, 6.169], [8.693, 3.921, 7.274], [8.406, 7.182, 8.312], [1.585, 9.059, 14.913], [0.491, 7.145, 8.204], [9.076, 4.601, 10.381], [7.827, 1.855, 10.124], [2.058, 3.404, 5.66], [9.74, 7.282, 9.25], [9.846, 6.033, 10.336], [6.674, 8.619, 10.276], [4.563, 2.6, 8.549], [0.231, 8.911, 13.973], [3.655, 3.958, 11.007], [7.645, 4.774, 11.11], [5.439, 8.671, 8.044], [9.483, 9.304, 11.652], [3.94, 5.146, 5.522], [1.858, 6.798, 5.931], [3.111, 5.263, 10.212], [4.308, 0.776, 6.22], [6.151, 5.322, 11.052], [0.409, 8.848, 12.383], [6.03, 9.64, 9.194], [7.02, 7.79, 6.137], [5.122, 9.167, 12.356], [3.685, 0.874, 12.278], [7.302, 1.797, 8.606], [9.612, 8.637, 10.153], [4.41, 7.724, 5.776], [0.564, 7.515, 6.608], [5.497, 8.028, 11.27], [9.622, 7.086, 5.98], [4.414, 2.258, 5.472], [2.336, 1.735, 12.075], [9.476, 0.462, 11.569], [1.221, 1.483, 9.093], [6.127, 2.892, 8.647], [3.434, 6.524, 6.258], [5.1, 4.262, 11.683], [3.928, 3.719, 7.594], [5.436, 10.142, 5.863], [4.317, 1.161, 7.812], [8.194, 6.815, 6.731], [3.628, 3.622, 6.006], [8.135, 2.38, 7.322], [10.016, 7.672, 14.788], [0.884, 2.815, 6.59], [3.536, 6.479, 7.868], [10.11, 1.442, 9.208], [1.424, 10.497, 6.669], [8.848, 4.271, 8.835], [2.868, 0.084, 5.932], [5.616, 8.594, 6.427], [9.749, 3.271, 11.108], [0.703, 9.109, 6.35], [6.05, 6.677, 11.954], [2.652, 3.352, 12.108], [5.071, 0.055, 10.17], [10.112, 3.799, 6.501], [3.878, 2.724, 9.978], [4.074, 6.311, 9.387], [1.507, 2.741, 8.106], [5.594, 5.665, 9.537], [8.325, 8.864, 12.693], [5.075, 0.226, 11.803], [4.194, 7.658, 10.317], [6.63, 8.91, 19.952], [6.48, 6.361, 20.409], [10.02, 0.907, 22.583], [8.272, 10.291, 22.296], [3.046, 1.097, 20.41], [6.52, 9.969, 24.108], [8.271, 7.567, 22.104], [8.268, 2.318, 22.096], [0.85, 7.84, 16.447], [9.95, 3.574, 20.203], [7.864, 3.907, 18.929], [4.769, 8.821, 23.685], [3.91, 4.774, 14.452], [3.122, 8.952, 19.979], [1.269, 8.823, 23.689], [1.269, 5.044, 22.298], [4.856, 6.708, 18.361], [4.769, 10.292, 22.293], [8.269, 3.568, 23.682], [6.113, 5.121, 16.518], [8.27, 5.042, 22.296], [9.642, 4.355, 16.89], [8.274, 7.784, 20.029], [3.021, 2.276, 24.052], [3.024, 7.527, 24.061], [9.697, 9.015, 16.971], [6.52, 6.156, 22.587], [4.737, 9.278, 17.885], [10.05, 10.456, 18.3], [4.632, 1.348, 18.348], [4.767, 5.044, 22.297], [6.516, 7.528, 24.056], [6.519, 2.276, 24.05], [2.92, 6.44, 20.358], [10.048, 6.414, 20.46], [4.766, 7.568, 22.101], [3.124, 0.418, 16.432], [4.767, 2.318, 22.096], [10.016, 2.275, 24.055], [1.269, 10.293, 22.296], [3.019, 0.907, 22.581], [1.266, 7.57, 22.106], [6.645, 4.257, 14.0], [8.336, 2.192, 19.942], [8.271, 8.82, 23.687], [3.087, 4.995, 18.967], [3.018, 9.969, 24.109], [1.266, 2.32, 22.099], [4.768, 3.568, 23.682], [10.021, 9.967, 24.112], [10.017, 7.525, 24.064], [1.268, 7.853, 19.842], [10.019, 6.158, 22.59], [1.212, 2.519, 20.017], [1.268, 3.571, 23.684], [6.521, 0.905, 22.581], [3.018, 6.159, 22.589], [2.982, 10.527, 18.514], [10.216, 1.568, 16.542], [2.988, 3.586, 20.353], [6.494, 1.534, 20.5], [6.588, 5.325, 18.493], [4.916, 7.972, 20.036], [4.701, 2.376, 20.017], [6.519, 4.717, 24.11], [1.488, 9.106, 18.079], [10.069, 1.086, 20.451], [8.298, 6.52, 18.455], [5.025, 4.156, 19.092], [10.019, 4.716, 24.112], [9.92, 5.052, 18.832], [3.017, 4.717, 24.112], [5.245, 0.61, 16.441], [8.079, 9.026, 14.801], [10.119, 3.112, 15.836], [8.365, 0.925, 18.438], [1.282, 1.159, 18.507], [7.188, 1.98, 13.984], [9.938, 8.932, 19.776], [0.934, 6.615, 18.246], [7.006, 0.309, 15.246], [1.471, 5.982, 15.469], [9.905, 10.239, 14.454], [9.11, 2.966, 14.537], [6.259, 1.102, 12.417], [1.406, 1.375, 13.294], [3.235, 7.637, 16.321], [5.999, 8.098, 15.799], [1.278, 4.107, 18.674], [4.754, 7.842, 16.891], [2.46, 4.672, 15.463], [1.355, 0.736, 15.198], [5.502, 4.251, 15.146], [3.232, 4.581, 16.945], [5.47, 2.548, 15.461], [1.386, 3.251, 15.334]]}, "run_times": ["melt and quench of 2 cells with the learned potential PET-MAD, 64 runs (168 atoms): 2,407 to 5,410 s each on 4 vCPUs (AMD EPYC, Intel Xeon).", "r²SCAN relaxation, 128 runs (168 atoms): 108 to 1,601 s each on 16 vCPUs (AMD EPYC, Intel Xeon).", "HSE06 single point, 4 runs (168 atoms): 664 to 1,218 s each on 16 vCPUs (AMD EPYC, Intel Xeon)."]}